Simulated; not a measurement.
{"formula": "TlCu2Te2", "space_group": "I4/mmm", "property": "plasma frequency and Fermi velocity", "method": {"name": "r²SCAN", "program": "The DFT code and BoltzTraP2 26.3.1", "known_error": "In our tests on 28 metals, its plasma frequencies missed the measured ones by 13% in the median and were mostly too high, most of all in the magnets Fe and FeSn, at 1.7 and 2.6 times the measured."}, "notes": ["BoltzTraP2 interpolated the bands from 387 irreducible k-points. The sums over the Fermi surface are at 300 K, without spin–orbit coupling. The plasma frequency is Drude's, unscreened. All electrons are taken to have one mean free path λ, which isn't calculated. Correlations that make electrons heavier are left out."], "structure": {"cell": {"a": 4.013, "c": 15.53}, "sites": [["Tl", "2a", 0, 0, 0], ["Cu", "4d", 0, 0.5, 0.25], ["Te", "4e", 0, 0, 0.3578]], "relaxed_in": "r²SCAN", "starting_structure": "a calculated one from the Materials Project"}, "values": {"plasma_frequency_eV": 3.36, "rms_fermi_velocity_1e5_m_per_s": 5.75, "resistivity_times_mean_free_path_1e-16_ohm_m2": 25.5, "lowest_plasma_frequency_eV": 1.74, "highest_plasma_frequency_eV": 3.93, "resistivity_times_mean_free_path_along_best_axis_1e-16_ohm_m2": 18.6, "resistivity_times_mean_free_path_along_worst_axis_1e-16_ohm_m2": 97.4}, "ground_state": {"method": "r²SCAN", "program": "dft", "energy_above_hull_meV_per_atom": 0, "magnetic_order": "none"}, "notes_on_the_results": {"notes": ["The plasma frequency is 3.93 eV in the ab plane and 1.74 along c, with a root mean square of 3.36. On their own k-mesh, these sums have 0.33 states per eV and atom at the Fermi level.", "The resistivity times λ is 18.6 × 10⁻¹⁶ Ω m² in the ab plane and 97.4 along c, with a harmonic mean of 25.5."]}, "run_times": {"this_property": ["r²SCAN single point with band energies, 4 runs (5 atoms, 400 k-points): from 11 s (bands at 65 k-points) to 22 s (bands at 320 k-points) on 4 vCPUs (AMD EPYC), summing to 66 s.", "r²SCAN single point with band energies (5 atoms, 400 k-points, bands at 387 k-points): 10 s on 16 vCPUs (AMD EPYC).", "BoltzTraP2, band interpolation and Boltzmann transport, 3 runs (5 atoms, 3 bands): from 4 s (65 irreducible k-points) to 4 s (387 irreducible k-points) on 4 vCPUs (AMD EPYC), summing to 12 s.", "Together these used 7.9 vCPU-minutes."]}}